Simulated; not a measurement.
{"formula": "Na2CuHgF8", "space_group": "P-1", "property": "relaxed structure and formation energy", "method": {"name": "r²SCAN", "program": "dft", "known_error": "On oxides and halides in our tests, it missed measured formation enthalpies by 0.07 eV per atom and volumes by 1% on average. Its competing phases and elements may have used any of our builds. Put on one zero, their energies agreed within 0.13 meV per atom in nine of ten, but about one magnetic run in fifty ended in another state."}, "notes": ["The values with spin–orbit coupling rest on a further run, with no atom moved and the spins started along c. All the others leave it out.", "The hull is built from a list of measured and predicted phases of these elements, in the same method. Most of those were relaxed by a learned potential and then loosely by DFT, which in a few left the potential's cell as it was.", "In our tests the cohesive energies of 22 transition metals missed by 0.4 eV per atom on average, and a compound carries its elements' errors in proportion.", "A label such as F1 counts that element's sites, in the structure's order.", "The formation energy is relative to bcc Na, fcc Cu, solid Hg and F₂ molecules.", "Our list of phases has no other structure of this formula, so none was compared.", "r²SCAN can choose the wrong magnetic order, or give one to a crystal that really has none."], "caution": "Some of these results are doubtful; see the notes after them.", "values": {"formation_energy_eV_per_atom": -1.994, "energy_above_hull_meV_per_atom": 36, "cohesive_energy_eV_per_atom": 3.12, "band_gap_eV": 0.92, "gap_is_direct": false, "least_direct_gap_eV": 1.18, "density_g_per_cm3": 4.82, "volume_Å3_per_atom": 13.25, "magnetic_order": "ferromagnetic", "kind_of_order_is_decided_in_this_method": false, "net_moment_μB_per_formula_unit": 1.0, "formation_energy_with_spin_orbit_eV_per_atom": -1.998, "band_gap_with_spin_orbit_eV": 0.88, "dimensions_of_bonding": 3, "is_polar": false, "nearest_neighbours_Å": {"Cu–F": 1.76, "Hg–F": 2.05, "Na–F": 2.31}, "neighbours": {"Na": "8 F at 2.31 to 2.54 Å [NaF₈ cube]", "Cu": "4 F at 1.76 Å [CuF₄ square]", "Hg": "8 F (4 at 2.05 to 2.06 and 4 at 2.72 to 2.80 Å) [HgF₄ square, angles 84 to 96°]", "F1": "1 Hg at 2.06 Å and 2 Na at 2.31 and 2.35 Å", "F2 and F3": "1 Cu at 1.76 Å and 2 Na at 2.41 to 2.54 Å", "F4": "2 Hg at 2.05 and 2.72 Å and 2 Na at 2.31 and 2.54 Å"}, "shortest_distances_of_other_pairs_Å": {"Na–Cu": 3.39, "Na–Hg": 3.5, "Na–Na": 3.81, "Cu–Cu": 3.92, "Hg–Hg": 3.92, "Cu–Hg": 3.92}, "lowest_mixture_of_other_formulas": [{"formula": "NaCuF4", "space_group": "Cmc2_1", "share_of_atoms": 0.5, "formation_energy_eV_per_atom": -2.153, "structure_is_from": "our own calculations"}, {"formula": "NaHgF4", "space_group": "I4/mcm", "share_of_atoms": 0.5, "formation_energy_eV_per_atom": -1.907, "structure_is_by_analogy": true}], "energy_above_that_mixture_meV_per_atom": 36}, "structure": {"cell": {"a": 3.916, "b": 5.31, "c": 7.842, "alpha": 81.12, "beta": 87.17, "gamma": 80.89}, "sites": [["Na", "2i", 0.4941, 0.489, 0.7587], ["Cu", "1a", 0, 0, 0], ["Hg", "1b", 0, 0, 0.5], ["F", "2i", 0.0596, 0.2698, 0.2866], ["F", "2i", 0.0721, 0.1976, 0.8046], ["F", "2i", 0.3762, 0.7795, 0.9691], ["F", "2i", 0.4517, 0.7594, 0.4615]], "relaxed_in": "r²SCAN", "before_relaxation": {"source": "a calculated one from the Alexandria database", "space_group": "P-1", "cell": {"a": 4.361, "b": 5.317, "c": 7.607, "alpha": 82.54, "beta": 86.37, "gamma": 82.55}, "sites": [["Na", "2i", 0.4703, 0.507, 0.7571], ["Cu", "1a", 0, 0, 0], ["Hg", "1b", 0, 0, 0.5], ["F", "2i", 0.0913, 0.2665, 0.2793], ["F", "2i", 0.1258, 0.1872, 0.8025], ["F", "2i", 0.3367, 0.7687, 0.9875], ["F", "2i", 0.4071, 0.753, 0.4705]]}}, "notes_on_the_results": {"notes": ["DFT reaches this structure both by itself and after a learned potential has taken the relaxation's first steps. No distortion of lower symmetry was looked for, except any that an order of spins or orbitals brings, so the crystal may be unstable against one.", "Through its 8 F, Na shares edges with 4 Na, 1 Cu and 4 Hg, and corners with 2 Cu. Through its 4 F, Cu shares edges with 2 Na, and corners with 4 Na and 2 Hg. Through its 8 F, Hg shares edges with 8 Na and 2 Hg, and corners with 2 Cu.", "The magnetic order is undecided, since the lowest states are too close to rank with confidence.", "The band gap runs from the top of the valence bands at the zone-boundary point k = (0.5, 0, 0.5) in the majority spin to the bottom of the conduction bands at a point near k = (0.27, 0.56, 0.47) in the other. The least direct gap within one spin lies at the zone-boundary point k = (0, 0, 0.5). Here k is in the reciprocal axes of the conventional cell.", "At its size, the gap in r²SCAN is typically 20 to 40% too narrow, by our tests, and can be under half the real one."]}, "run_times": {"relaxation_and_ground_state": ["The learned potential PET-MAD, first guess at the structure, which DFT may not use (12 atoms): 11 s on 4 vCPUs (Intel Xeon).", "r²SCAN single point, 3 runs (12 atoms): from 15 s (126 k-points, light settings) to 25 s (72 k-points, spin-polarised) on 4 vCPUs (Intel Xeon), summing to 63 s.", "r²SCAN single point, 24 runs (spin-polarised): from 4 s (12 atoms, 144 k-points, light settings) to 48 s (24 atoms, 120 k-points) on 16 vCPUs, summing to 5.7 min.", "r²SCAN relaxation, 5 runs (spin-polarised): from 5 s (12 atoms, 72 k-points, 2 steps) to 29 s (12 atoms, 120 k-points, 7 steps) on 16 vCPUs, summing to 68 s.", "r²SCAN single point with band energies, 3 runs (12 atoms, spin-polarised): from 13 s (240 k-points, bands at 396 k-points) to 15 s (80 k-points, bands at 22 k-points) on 16 vCPUs, summing to 43 s.", "r²SCAN+SOC single point with band energies (12 atoms, 80 k-points, bands at 22 k-points): 13 s on 16 vCPUs (AMD EPYC).", "Together these used 2.2 vCPU-hours."]}}